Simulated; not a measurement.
{"formula": "Pm6US12", "space_group": "R-3", "property": "effective masses", "method": {"name": "r²SCAN+rVV10 without spin–orbit coupling or phonons, as the bare bands' conductivity masses, averaged over each edge's carriers at 300 K", "program": "Our DFT code and BoltzTraP2 26.3.1"}, "notes": ["A carrier's mass is the harmonic mean over directions.", "The distance to the next band is the least at one k-point, among the states within 0.1 eV of the edge.", "A density-of-states mass gives the effective density of states at 300 K, and can lie under the conductivity mass where a band isn't parabolic.", "Real 4f levels, which are left out, can lie within the gap, and then take the place of a band edge.", "Values are capped at 50 mₑ. A heavier mass is only rough, and the interpolation's noise can make it far too light.", "In reality an actinide's 5f bands are much changed by spin–orbit coupling and by correlation, which are left out, so the figures for any edge that is made of them are only a rough guide.", "Coordinates of k are in the reciprocal axes of the conventional cell.", "The remaining notes are on the crystal's structure and ground state.", "Pm is calculated as trivalent, with its 4f electrons held in the core, so their moment and levels are left out. Its PAW file is pslibrary's, regenerated with an added f projector that was set by agreement with VASP.", "With spin–orbit coupling a gap in r²SCAN+rVV10 is usually too narrow, so it needn't be nearer the real one than the gap without.", "The ground state's values with spin–orbit coupling are our DFT code's without it, plus the changes that VASP finds in r²SCAN, since our DFT code can't add it with our PAW files that hold 4f electrons in the core."], "caution": "Some of these results are doubtful; see the notes after them.", "values": {"electron_mass_mₑ": "over 50", "electron_masses_by_direction_mₑ": {"in the ab plane": "over 50", "along c": "over 50"}, "electron_density_of_states_mass_mₑ": 20, "effective_density_of_conduction_states_at_300_K_per_cm3": 2.3e+21, "conduction_bottom_at": "zone-boundary point k = (0, 1, 0.5)", "distance_to_the_next_conduction_band_eV": 0.33, "hole_mass_mₑ": 3.8, "hole_masses_by_direction_mₑ": {"in the ab plane": 3.1, "along c": 6.8}, "hole_density_of_states_mass_mₑ": 8.9, "effective_density_of_valence_states_at_300_K_per_cm3": 6.7e+20, "valence_top_at": "near k = (0.05, 0.34, 0.27)", "distance_to_the_next_valence_band_eV": 0.0}, "structure": {"cell": {"a": 12.097, "c": 11.504}, "sites": [["Pm", "18f", 0.0455, 0.2679, 0.6343], ["U", "3a", 0, 0, 0], ["S", "18f", 0.0318, 0.218, 0.3947], ["S", "18f", 0.0524, 0.1976, 0.8805]], "relaxed_in": "r²SCAN+rVV10", "starting_structure": "a calculated one from the Alexandria database"}, "ground_state": {"method": "r²SCAN+rVV10", "program": "our DFT code", "energy_above_hull_meV_per_atom": 76, "magnetic_order_without_4f_moments": "none"}, "notes_on_the_results": {"notes": ["Electrons, whose edge lies at the zone-boundary point k = (0, 1, 0.5): 420 mₑ in the ab plane and 570 along c, with a harmonic mean of 460. Their density-of-states mass, with all bands and valleys, is 20.3 mₑ. At the edge's own wavevector, the next band lies 0.42 eV higher. Among the states within 0.1 eV of the edge, that vertical distance falls to about 0.33 eV.", "The gap of these bands, 0.86 eV, is well under HSE06's with spin–orbit coupling, 1.84, so their edges may be other states than the real ones, or have other shapes.", "The remaining notes are on the crystal's structure and ground state.", "The ground state's band edges weren't searched for again with spin–orbit coupling, so its gap with that may be too wide.", "At its size, the gap in r²SCAN+rVV10 is typically 20 to 40% too narrow, by our tests, and can be under half the real one."], "on_the_method": {"known_error": "We have no test on bands as narrow as its electrons' and holes', whose masses depend strongly on the functional, and whose real carriers often hop as small polarons."}}, "run_times": {"this_property": ["Our DFT code, r²SCAN+rVV10 single point with band energies, 7 runs (19 atoms, 54 k-points): from 6 s (bands at 35 k-points) to 35 s (bands at 261 k-points) on 16 vCPUs, summing to 2.3 min.", "BoltzTraP2, band interpolation and Boltzmann transport (19 atoms, 8 bands, 474 irreducible k-points): 17 s on 4 vCPUs (AMD EPYC).", "Together these used 38 vCPU-minutes."]}}